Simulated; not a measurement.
{"formula": "Ca2YMg3", "space_group": "P4/mmm", "property": "magnetic ordering temperature, exchange couplings and magnons", "method": {"name": "r²SCAN linear response, with a classical Monte Carlo", "program": "The DFT code and UppASD 6.0.2"}, "notes": ["The spins are turned slightly, with all the electrons free to relax, and the energy is mapped on E = −Σ J e·e over pairs of unit vectors, so a positive J favours parallel spins.", "The model leaves out anisotropy, which can hold a collinear order against a small gain.", "The Curie–Weiss temperature is much rougher than an ordering temperature, and can have the wrong sign where couplings compete.", "A coupling's neighbours are the number of such pairs that an atom of its first site has, on average."], "caution": "Some of these results are doubtful; see the notes after them.", "values": {"curie_temperature_K": null, "mean_field_temperature_K": null, "curie_weiss_temperature_K": 74, "model_keeps_the_order": false, "magnon_bandwidth_meV": null, "mean_spins_with_what_they_induce_μB": {"Y": 0.33}, "chief_couplings": [{"pair": "Y–Y", "distance_Å": 3.89, "neighbours": 4, "J_meV": 2.26}, {"pair": "Y–Y", "distance_Å": 5.5, "neighbours": 4, "J_meV": 0.7}, {"pair": "Y–Y", "distance_Å": 7.77, "neighbours": 4, "J_meV": 0.47}, {"pair": "Y–Y", "distance_Å": 8.69, "neighbours": 8, "J_meV": 0.19}, {"pair": "Y–Y", "distance_Å": 10.99, "neighbours": 4, "J_meV": 0.34}, {"pair": "Y–Y", "distance_Å": 12.29, "neighbours": 8, "J_meV": 0.18}, {"pair": "Y–Y", "distance_Å": 14.76, "neighbours": 16, "J_meV": -0.07}]}, "structure": {"cell": {"a": 3.886, "c": 11.934}, "sites": [["Ca", "2g", 0, 0, 0.3272], ["Y", "1a", 0, 0, 0], ["Mg", "1d", 0.5, 0.5, 0.5], ["Mg", "2h", 0.5, 0.5, 0.1556]], "relaxed_in": "r²SCAN", "starting_structure": "a calculated one from the Alexandria database"}, "ground_state": {"method": "r²SCAN", "program": "dft", "energy_above_hull_meV_per_atom": 15, "magnetic_order": "ferromagnetic", "kind_of_order_is_decided_in_this_method": false}, "notes_on_the_results": {"notes": ["No d or f shell in it has a moment of over 0.25 μB, so the model takes the atoms with the largest moments for its spins. Such moments needn't act as rigid spins, so its temperatures may be far off.", "In this calculation it is a metal.", "All of one atom's couplings add up to: Y +19.2 meV. The model fades them out between 12 and 24 Å, and each sum is of the faded ones, though the chief couplings are given whole.", "Cooled in UppASD, the model ends in another collinear order, 0.18 meV per spin below this order. That gain is 1.9% of the cooled state's energy. In that state the Y–Y pairs at 12.55 Å that are parallel in this order have a mean cosine of −1.00, and the Y–Y pairs at 14.76 Å that are parallel in this order have a mean cosine of −1.00.", "In a classical Monte Carlo (UppASD) the cooled state orders at 59 K, against 76 K in mean field. Since that state isn't the collinear order that was calculated, neither of its temperatures is given as a value. Couplings from small turns may not hold so far from the calculated order, so they suggest only that turning some spins would lower it. In one direction its order has next to no stiffness, since its layers or chains are hardly coupled or since couplings cancel, and a lone layer or chain of such spins never quite orders. So the Monte Carlo's figure is only an estimate: the temperature at which the order spreads across the finite sample that was simulated, or across one of its layers. Whether and where the real crystal orders would depend on its anisotropy and on quantum fluctuations, which are left out.", "The response is on a k-mesh of 486 points, with a smearing of 0.1 eV.", "A metal's distant couplings converge slowly. In our test on 142 metals of up to 16 atoms, by the force theorem, a k-mesh 1.5 times as fine, with the couplings faded out by 36 Å, changed the mean-field temperature by a median 1%. It changed those stiffnesses and magnon speeds that we would give as values by a median 3%, and one in ten by over 14%, and it reversed the order's stability against small turns in 9 of the metals.", "The remaining notes are on the crystal's structure and ground state.", "The magnetic order is undecided, since the lowest states are too close to rank with confidence. DFT often gives a metal weak moments that the real one lacks, so this one's may not be real."]}, "run_times": {"this_property": ["r²SCAN single point (6 atoms, 100 k-points, spin-polarised, light settings): 9 s on 4 vCPUs (AMD EPYC).", "r²SCAN single point with exchange couplings (6 atoms, 486 k-points, spin-polarised): 9.6 min on 4 vCPUs (Intel Xeon).", "UppASD, classical Heisenberg Monte Carlo temperature scan with the model's ground state (1 spin and 150 couplings per cell, supercells of some thousands of spins): 5.2 min on 2 vCPUs (AMD EPYC).", "Together these used 49 vCPU-minutes."]}}